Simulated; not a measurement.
{"formula": "Tl4CeSe4", "space_group": "C2/m", "property": "electric field gradients and quadrupole couplings", "method": {"name": "r²SCAN+rVV10", "program": "dft", "known_error": "In our tests on 74 crystals, 83 quadrupole couplings of various elements lay typically 10% from the measured ones, and within 25% four times in five, though small ones can be far off."}, "notes": ["The gradients are for atoms at rest. Vzz is the tensor's principal value of largest size. A site's number counts its element's sites in the structure's order.", "Spin–orbit coupling is left out, which can move the gradients at and beside Tl and Ce. In our tests it moved some heavy elements' by next to nothing, and Bi's in Bi₂Se₃ by over half.", "We haven't compared a gradient at Tl1 and Tl2 with measurement, so the known error doesn't cover it.", "The remaining notes are on the crystal's structure and ground state.", "r²SCAN leaves the 4f electron of trivalent Ce at the Fermi level, which can make an insulator a metal. A partly filled 4f shell has several states in r²SCAN, and a calculation can end in one that is up to 0.1 eV per atom above the lowest.", "Without spin–orbit coupling, a narrow gap in r²SCAN+rVV10 of a compound of Sb, Te, Hg or Tl can be too wide as well as too narrow.", "With spin–orbit coupling a gap in r²SCAN+rVV10 is usually too narrow, so it needn't be nearer the real one than the gap without."], "caution": "Some of these results are doubtful; see the notes after them.", "structure": {"cell": {"a": 14, "b": 4.288, "c": 10.577, "beta": 120.67}, "sites": [["Tl", "4i", 0.1868, 0, 0.7584], ["Tl", "4i", 0.4196, 0, 0.5984], ["Ce", "2a", 0, 0, 0], ["Se", "4i", 0.1731, 0, 0.2971], ["Se", "4i", 0.3913, 0, 0.0599]], "relaxed_in": "r²SCAN+rVV10", "starting_structure": "a calculated one from the Alexandria database"}, "values": {"sites": {"Tl1": {"Vzz_1e21_V_per_m2": -8.39, "asymmetry": 0.33}, "Tl2": {"Vzz_1e21_V_per_m2": -9.47, "asymmetry": 0.86}, "Ce": {"Vzz_1e21_V_per_m2": null}, "Se1": {"Vzz_1e21_V_per_m2": -8.64, "asymmetry": 0.21, "Vzz_axis": "towards a neighbouring Ce"}, "Se2": {"Vzz_1e21_V_per_m2": 7.8, "asymmetry": 0.29, "Vzz_axis": "towards a neighbouring Tl"}}}, "ground_state": {"method": "r²SCAN+rVV10", "program": "dft", "energy_above_hull_meV_per_atom": 0, "magnetic_order": "none"}, "notes_on_the_results": {"notes": ["In 10²¹ V/m², Vzz comes out as +6.73 (asymmetry 0.23) at Ce. That isn't given as a value, since the f shell may be partly filled, and this calculation can't be relied on for which of its orbitals are filled.", "By Löwdin's projections, Se1's p orbital along the axis of Vzz holds 1.53 electrons, and the two across it 1.48 each on average; Se2's p orbital along the axis of Vzz holds 1.46 electrons, and the two across it 1.52 each on average. These counts move charge from anions to cations, so they compare only between sites with like neighbours, and to about 0.03 electron. In our tests an imbalance of under 0.2 electron followed the gradient poorly.", "Where the asymmetry is near 1, Vzz's sign and axis say little.", "The remaining notes are on the crystal's structure and ground state.", "Its Ce comes out tetravalent, with no moment, which is doubtful in a compound without N, O, F or Cl: in our tests Ce was trivalent in all 30 such compounds that had a gap and a measured structure, though most of their formulas ask for that. So the real crystal, if it exists, may have moments on Ce, and then a narrower gap or none, whatever the method's usual error."]}, "run_times": {"this_property": ["r²SCAN+rVV10 single point with electric field gradients (9 atoms, 144 k-points): 48 s on 4 vCPUs (Intel Xeon).", "r²SCAN+rVV10 single point (9 atoms, 144 k-points): 47 s on 4 vCPUs (Intel Xeon).", "Together these used 6.3 vCPU-minutes."]}}